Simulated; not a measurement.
{"formula": "Ti3Pt4Zn2", "space_group": "C2/m", "property": "optical response and colour of a metal", "method": {"name": "r²SCAN", "program": "dft", "known_error": "In our tests on 21 metals, its reflectance near 633 nm missed the measured one by 4 percentage points in the median, but by 19 to 28 in copper, TiN and AuAl₂, and in an earlier test by 38 in VN."}, "notes": ["The spectrum is that of independent particles, without local fields or spin–orbit coupling. The free electrons' damping isn't calculated, but taken as 0.1 eV. The transitions between bands are smeared by 0.1 eV, and their lifetimes, which would smooth peaks and dips, are left out.", "A reflectance is a flat surface's at normal incidence, and the colour is that of its mirror reflection in daylight. They and ε are means over polarisations. The film is free-standing and has that mean ε, and the sunlight is AM1.5G. The sphere is far smaller than the wavelength, and a value for a range is a mean over photon energy. The dip is the lowest clear local minimum from 390 to 750 nm, and its place is only rough.", "The lowest plasmon is taken as the first energy at which ε₁ rises through zero with an ε₂ under 2, or under 5 if that zero is sharp. The strongest peak of energy loss can lie far higher. Over 8 eV ε₁ often grazes zero, so the plasmon can be many eV wide, and another zero could have counted. Its energy hasn't been tested against measurement."], "structure": {"cell": {"a": 7.733, "b": 4.518, "c": 8.241, "beta": 102.09}, "sites": [["Ti", "2a", 0, 0, 0], ["Ti", "4i", 0.3635, 0, 0.2474], ["Pt", "4i", 0.0371, 0, 0.3186], ["Pt", "4i", 0.3151, 0, 0.9229], ["Zn", "4i", 0.2762, 0, 0.5901]], "relaxed_in": "r²SCAN", "starting_structure": "a calculated one from the Alexandria database"}, "values": {"unscreened_plasma_energy_of_free_electrons_eV": 2.98, "least_unscreened_plasma_energy_over_polarisations_eV": 2.56, "polarisation_of_plasmon_and_onset": "in the direction in which the crystal conducts best", "lowest_plasmon_eV": 13.28, "interband_onset_eV": null, "reflectance_percent": {"450 nm": 45, "550 nm": 48, "633 nm": 53, "650 nm": 54}, "permittivity_at_633_nm": {"ε1": 0.65, "ε2": 20}, "dip_in_reflectance": {"wavelength_nm": 420, "reflectance_percent": 44}, "interband_ε2": {"0.5 eV": 62, "0.75 eV": 46, "1 eV": 39, "1.25 eV": 33, "1.5 eV": 27, "2 eV": 19, "3 eV": 15, "5 eV": 12}, "colour_CIELAB": {"L*": 75, "a*": 2, "b*": 4, "C*": 4}, "sunlight_absorbed_by_an_opaque_piece_percent": 45, "daylight_through_a_10_nm_film_percent": 26, "width_of_hyperbolic_range_eV": 0.0, "absorption_of_a_small_sphere_in_water_um2_per_um3": {"400 to 700 nm": 13, "700 to 1350 nm": 4.8}, "mean_interband_ε2_from_800_to_2500_nm": 40}, "ground_state": {"method": "r²SCAN", "program": "dft", "energy_above_hull_meV_per_atom": 83, "magnetic_order": "none"}, "notes_on_the_results": {"notes": ["The free electrons' plasma energy is 2.98 eV (3.2 at 5° from a, 3.1 along b and 2.6 nearly perpendicular to the ab plane). The plasmon is given for light polarised in the direction in which the crystal conducts best. That polarisation's ε₁ first rises through zero at 1.16 eV, but with an ε₂ of 31 that is too damped to count as a plasmon. The lowest zero that is sharp, or has little loss, is the plasmon at 13.28 eV.", "Up to 8 eV, the mean ε₂ of the transitions between bands has a local peak of 18 at 3.9 eV. For light polarised in the direction in which the crystal conducts best, the ε₂ of the transitions between bands is already over 1 at 0.3 eV, the lowest energy that is looked at, so no onset is given. A clear window, in which it stays under 1 just above the plasmon, is looked for only where the plasmon lies under 5 eV.", "At 633 nm, by axis, ε is −0.57 + 18i at 35° from a, 0.53 + 18i along b and 2.0 + 23i at 47° from c. Depending on the polarisation, the reflectance runs from 51 to 55%, a contrast of 4 points.", "The absorption of a small sphere of it in water has no strong, clear peak between 0.5 and 5 eV, but rises to 47 μm² per μm³ by 5 eV. The sphere's plasmon needs ε₁ near −3.5 and a small ε₂.", "From 0.43 eV to 2.04 eV, ε₁ is negative for one polarisation and positive for another, and that is the widest of several such stretches. But to count as hyperbolic it has to be larger in size than ε₂ in both, and no such range is 0.05 eV wide. Within that stretch it comes nearest at 1.00 eV, where ε is −7.2 + 41i along b and 15 + 41i perpendicular to the ab plane."]}, "run_times": {"this_property": ["r²SCAN single point with independent-particle optics (9 atoms, 480 k-points, 240-point k-mesh for the optics, 145 bands, k·p interpolation between the k-points): 2.0 min on 4 vCPUs (AMD EPYC)."]}}